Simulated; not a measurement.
{"formula": "MgCd4O5", "space_group": "I4/mmm", "property": "dielectric response", "method": {"name": "r²SCAN perturbation theory, at 0 K", "program": "dft", "known_error": "In our tests against measurements, in r²SCAN, electronic permittivities of main-group and closed-shell compounds were typically 4% too high (65 crystals)."}, "notes": ["In our tests on crystals that have gaps under 1.5 eV and no Pb or Bi, the electronic permittivity was up to 40% off.", "The indices and the reflectance, at normal incidence, hold well below the gap and above the vibrations, and the polarisability is by Clausius and Mossotti's relation. A single permittivity is a mean over directions, and the single index and the reflectance follow from the mean electronic permittivity. The principal indices are listed lowest first, and the birefringence is their spread.", "Tensors have x along a and y in the plane of a and b, and a Born tensor is that of the atom at its site's listed position, with a row for each direction of the field. An element's sites are numbered in the structure's order.", "The listed frequencies are harmonic, at Γ and transverse, with each degenerate set given once, and a negative one is imaginary. Stability away from Γ wasn't calculated.", "The remaining notes are on the crystal's structure and ground state.", "Another structure of this formula, one from Alexandria in space group I4/m, lies 15 meV per atom below the crystal.", "The gap of an oxide of Zn, Cd, In or tetravalent Sn in r²SCAN is often half the real one."], "caution": "Some of these results are doubtful; see the notes after them.", "structure": {"cell": {"a": 3.281, "c": 23.119}, "sites": [["Mg", "2a", 0, 0, 0], ["Cd", "4e", 0, 0, 0.1977], ["Cd", "4e", 0, 0, 0.4029], ["O", "2b", 0, 0, 0.5], ["O", "4e", 0, 0, 0.0924], ["O", "4e", 0, 0, 0.3008]], "relaxed_in": "r²SCAN", "starting_structure": "a calculated one from the Alexandria database"}, "values": {"static_permittivity": null, "electronic_permittivity": 5.19, "ionic_permittivity": null, "refractive_index": 2.28, "principal_refractive_indices": [2.252, 2.291, 2.291], "birefringence": 0.039, "reflectance_below_the_gap": 0.152, "electronic_polarisability_Å3_per_formula_unit": 17.3, "static_permittivity_tensor": null, "electronic_permittivity_tensor": [[5.25, 0, 0], [0, 5.25, 0], [0, 0, 5.07]], "born_charges_e": [{"site": "Mg", "mean": 2.23, "tensor": [[2.1, 0, 0], [0, 2.1, 0], [0, 0, 2.49]]}, {"site": "Cd1", "mean": 2.37, "tensor": [[2.46, 0, 0], [0, 2.46, 0], [0, 0, 2.2]]}, {"site": "Cd2", "mean": 2.41, "tensor": [[2.4, 0, 0], [0, 2.4, 0], [0, 0, 2.44]]}, {"site": "O1", "mean": -2.31, "tensor": [[-2.06, 0, 0], [0, -2.06, 0], [0, 0, -2.8]]}, {"site": "O2", "mean": -2.38, "tensor": [[-2.43, 0, 0], [0, -2.43, 0], [0, 0, -2.29]]}, {"site": "O3", "mean": -2.36, "tensor": [[-2.45, 0, 0], [0, -2.45, 0], [0, 0, -2.2]]}], "infrared_active_frequencies_cm-1": [-12, 71, 132, 171, 252, 295, 311, 358, 417, 573], "permittivity_that_each_adds": null, "other_optical_frequencies_cm-1": [70, 96, 137, 167, 334, 356, 383, 425], "highest_polar_longitudinal_frequency_cm-1": 613}, "ground_state": {"method": "r²SCAN", "program": "dft", "energy_above_hull_meV_per_atom": 60, "magnetic_order": "none"}, "notes_on_the_results": {"notes": ["The least direct gap is only 1.44 eV in r²SCAN, whose gaps are usually too narrow, so the electronic permittivity and the figures that grow with it may be too large. In our tests r²SCAN's ε∞ was 7% above measurement in GaAs, but 29% in Cu₂O, whose band edge has d states.", "The static permittivity is too unsure to count as a result. A polar vibration, at 12i cm⁻¹, is too near zero to tell whether the crystal would distort, since for such a vibration a real frequency under 33 cm⁻¹ can't be told from an imaginary one. From the electrons and the real vibrations alone, the static permittivity would be 12.4 in the plane of a and b and 16.7 along c, with a mean of 13.8. That leaves out a polar vibration that came out imaginary or at zero, so a real crystal's value may be far higher for a field along that vibration's dipole.", "The lowest optical vibration's kinetic energy is 54% O and 45% Mg, and the highest one's 88% O.", "By site, the lowest vibration's kinetic energy is 53% O1 and 45% Mg.", "The structure's symmetry forbids piezoelectricity."]}, "run_times": {"this_property": ["r²SCAN DFPT Γ-point phonons, permittivity and Born charges with their ground state (10 atoms, 200 k-points, further k-points of its own for the field's response): 60 s on 16 vCPUs (AMD EPYC)."]}}